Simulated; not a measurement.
{"formula": "SrPtIn3", "space_group": "I4mm", "property": "orbital make-up of the electronic states", "method": {"name": "r²SCAN, with Löwdin's projections of the states", "program": "our DFT code", "known_error": "In our tests on 61 crystals, our DFT code and VASP agreed within 0.05 eV on a centre and 1 point on a share nine times in ten, but another choice of orbitals often changes a share by 10 to 60% of itself, and typically moves a centre by 0.1 eV, or by 0.3 for an early metal's d and 0.7 for a metal's p."}, "notes": ["Our DFT code projects the states on free atoms' orbitals, made orthogonal by Löwdin's method, and our own script averages over energy, so counts and shares are approximate.", "A shell's centre is the mean energy of the middle 80% of its filled states, over all its element's atoms, and its marks are the means around their 10% and 90% points. Its count includes its share of the bonds, so a formally empty shell has one too.", "Energies are from the Fermi level, and states are counted down to −12 eV, or −17 for In 5s and In 5p. A shell may have gaps between its marks, so its centre is a mean and needn't be a level. Weight in a distant band can pull a mark far out, and the centre too.", "Densities of states are of both spins, and are converged to about 5%, except beside narrow peaks and in dips. Those at the Fermi level are averaged over about 0.1 eV, so beside a steep edge they take in its tail.", "The rest of the states lies in shells that aren't named, such as most elements' outer s, or in no orbital, as between the atoms. Most metals' empty p shells aren't projected on, so their neighbours' counts and shares take in part of that weight.", "The empty d shell of Sr is projected on for the shares, and not for the counts.", "The d shell of Sr is wide enough to take in part of the neighbours' states, so its weight at the Fermi level can be too high.", "These states are calculated without spin–orbit coupling, which would split In 5p and Pt 5d."], "values": {"filled_shells": {"Pt 5d": {"electrons_per_atom": 9.2, "centre_eV": -3.07, "lower_mark_eV": -4.2, "upper_mark_eV": -1.8}, "In 5s": {"electrons_per_atom": 1.2, "centre_eV": -5.58, "lower_mark_eV": -8.5, "upper_mark_eV": -1.5}, "In 5p": {"electrons_per_atom": 2.2, "centre_eV": -2.86, "lower_mark_eV": -6.9, "upper_mark_eV": -0.4}}, "states_at_the_fermi_level_per_eV_per_atom": 0.42, "mean_states_per_eV_per_atom_in_ranges_from_the_fermi_level": {"−1.5 to 0 eV": 0.48, "−0.3 to 0 eV": 0.45, "0 to 0.3 eV": 0.43, "0 to 1.5 eV": 0.34}, "shares_at_the_fermi_level_percent": {"In 5p": 55, "Sr 4d": 19, "Pt 5d": 12, "In 5s": 8, "the rest": 6}, "states_at_the_fermi_level_per_eV_per_atom_of_its_element": {"Sr 4d": 0.4, "Pt 5d": 0.26, "In 5s": 0.055, "In 5p": 0.38}}, "structure": {"cell": {"a": 4.642, "c": 11.925}, "sites": [["Sr", "2a", 0, 0, 0], ["Pt", "2a", 0, 0, 0.384], ["In", "2a", 0, 0, 0.605], ["In", "4b", 0, 0.5, 0.2651]], "relaxed_in": "r²SCAN", "starting_structure": "a calculated one from the Alexandria database"}, "ground_state": {"method": "r²SCAN", "program": "our DFT code", "energy_above_hull_meV_per_atom": 33, "magnetic_order": "none"}, "notes_on_the_results": {"notes": ["Within 1.5 eV of the Fermi level the density of states, per eV and atom and averaged over about 0.1 eV, is highest (0.55) at −0.45 eV. Within 1.5 eV of the Fermi level it is lowest (0.27) at +1.35 eV."]}, "run_times": {"this_property": ["Our DFT code, r²SCAN single point with density of states, 2 runs (5 atoms, 8×8×8 k-mesh, 15×15×15 k-mesh for the density of states): 81 to 83 s each on 4 vCPUs (Intel Xeon).", "Of these, the runs added for the analysis of the shells (methods run: r²SCAN) used 5.4 vCPU-minutes.", "Of these, the runs added for the analysis of the Fermi level (methods run: r²SCAN) used 5.5 vCPU-minutes.", "A calculation may also rest on runs that weren't added for it."]}}